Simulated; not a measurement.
{"formula": "CaAgCuF6", "space_group": "P-1", "property": "relaxed structure and formation energy", "method": {"name": "r²SCAN+U (U = 3 eV on Cu)", "program": "dft", "known_error": "On oxides, oxysalts and halides of mono- and divalent Cu in our tests, each left out of the fit of its elements' energies, it missed measured formation enthalpies by 0.02 eV per atom on average. Its competing phases and elements may have used one too. Put on one zero, their energies agreed within 0.13 meV per atom in nine of ten, but about one magnetic run in fifty ended in another state."}, "notes": ["A learned potential took the relaxation's first steps, and DFT finished it. No distortion of lower symmetry was looked for, except any that an order of spins or orbitals brings, so the crystal may be unstable against one.", "The hull is built from a list of measured and predicted phases of these elements, in the same method. Most of those were relaxed by a learned potential and then loosely by DFT, which in a few left the potential's cell as it was.", "The energies of the metals with a U, and of O₂, F₂ and Cl₂, each have a shift that is fitted to measured formation enthalpies.", "A label such as Ag1 counts that element's sites, in the structure's order.", "The formation energy is relative to fcc Ag, fcc Ca, Cu's fitted energy and F₂'s fitted energy.", "Our list of phases has no other structure of this formula, so none was compared.", "Its gap is called direct or indirect in the zone of the magnetic cell, which is twice as large as the crystal's primitive cell and folds its bands.", "r²SCAN+U can choose the wrong magnetic order, or give one to a crystal that really has none.", "Where Cu is beyond divalent, the gap and the moments can be false: r²SCAN with a U gave both to LaCuO₃, whose films are paramagnetic metals (Wang et al., arXiv:2504.07369, 2025).", "With a U, an order of the d orbitals can distort a crystal far more than it really does."], "caution": "Some of these results are doubtful; see the notes after them.", "values": {"formation_energy_eV_per_atom": -2.421, "energy_above_hull_meV_per_atom": 85, "band_gap_eV": 0.93, "gap_is_direct": false, "least_direct_gap_eV": 0.95, "density_g_per_cm3": 4.35, "volume_Å3_per_atom": 13.8, "magnetic_order": "antiferromagnetic", "kind_of_order_is_decided_in_this_method": true, "net_moment_μB_per_formula_unit": 0.0, "dimensions_of_bonding": 3, "is_polar": false, "nearest_neighbours_Å": {"Cu–F": 1.89, "Ag–F": 2.06, "Ca–F": 2.23}, "neighbours": {"Ag1 and Ag2": "6 F at 2.06 to 2.50 Å [AgF₆ octahedron, uneven bonds, angles 84 to 96°]", "Ca": "6 F (2 at 2.23, 2 at 2.26 and 2 at 2.28 Å) [CaF₆ octahedron, angles 72 to 102°]", "Cu": "6 F (4 at 1.89 to 1.94 and 2 at 2.29 Å) [CuF₆ octahedron, uneven bonds, angles 83 to 98°]", "F1 and F3": "1 Ag at 2.06 to 2.07 Å, 1 Ca at 2.26 Å and 1 Cu at 2.29 Å", "F2, F4, F5 and F6": "1 Cu at 1.89 to 1.94 Å, 1 Ca at 2.23 to 2.28 Å and 1 Ag at 2.23 to 2.50 Å"}, "shortest_distances_of_other_pairs_Å": {"Ca–Cu": 3.24, "Ag–Ca": 3.85, "Ag–Cu": 3.86}, "lowest_mixture_of_other_formulas": [{"formula": "CaCuF4", "space_group": "I4/mcm", "share_of_atoms": 0.667, "formation_energy_eV_per_atom": -3.088, "structure_is_from": "the Materials Project"}, {"formula": "AgF2", "space_group": "Pbca", "share_of_atoms": 0.333, "formation_energy_eV_per_atom": -1.342, "structure_is_from": "the Materials Project"}], "energy_above_that_mixture_meV_per_atom": 85}, "structure": {"cell": {"a": 5.583, "b": 5.589, "c": 9.088, "alpha": 91.83, "beta": 91.54, "gamma": 118.65}, "sites": [["Ag", "1a", 0, 0, 0], ["Ag", "1b", 0, 0, 0.5], ["Ca", "2i", 0.3255, 0.6776, 0.2493], ["Cu", "2i", 0.3369, 0.66, 0.7501], ["F", "2i", 0.0222, 0.3204, 0.8837], ["F", "2i", 0.0338, 0.6401, 0.6411], ["F", "2i", 0.323, 0.0246, 0.3829], ["F", "2i", 0.3231, 0.3547, 0.6354], ["F", "2i", 0.355, 0.9634, 0.8599], ["F", "2i", 0.3605, 0.3273, 0.1355]], "relaxed_in": "r²SCAN+U (U = 3 eV on Cu)", "before_relaxation": {"source": "a calculated one from the Alexandria database", "space_group": "P-31c", "cell": {"a": 5.639, "c": 9.421}, "sites": [["Ag", "2b", 0, 0, 0], ["Ca", "2c", "1/3", "2/3", 0.25], ["Cu", "2d", "2/3", "1/3", 0.25], ["F", "12i", 0.0418, 0.3732, 0.6348]]}}, "notes_on_the_results": {"notes": ["The crystal's structure is within 0.1 Å of space group C2/c.", "The crystal's relaxation began in space group P-31c with 18 atoms in the primitive cell, and didn't keep that symmetry.", "Through its 6 F, each Ag shares corners with 6 Ca and 6 Cu. Through its 6 F, Ca shares edges with 3 Cu, and corners with 6 Ag. Through its 6 F, Cu shares edges with 3 Ca, and corners with 6 Ag.", "Occupations of the d shells' natural orbitals, out of 1 for each spin, with U = 3 eV on Cu: Cu, majority 1.00 × 2, 0.99 × 3 and minority 1.00 × 2, 0.99, 0.96, 0.23.", "The electrons with a U may settle in several states, and this is the lowest that a search found in this cell. The orbitals with a U have less symmetry than the starting structure, and the atoms were free to follow.", "The crystal has moments on Ag, which has no U, and in our tests on such compounds the gap in r²SCAN+U was typically a third of HSE06's."]}, "run_times": {"relaxation_and_ground_state": ["The learned potential PET-MAD, first guess at the structure, which DFT may not use (18 atoms): 12 s on 4 vCPUs (AMD EPYC).", "r²SCAN+U single point, 9 runs (18 atoms): from 17 s to 56 s (both of those: 48 k-points, spin-polarised) on 4 vCPUs (AMD EPYC), summing to 5.3 min.", "r²SCAN+U single point, 16 runs (spin-polarised): from 18 s (36 atoms, 12 k-points, light settings) to 47 s (36 atoms, 48 k-points, light settings) on 16 vCPUs (AMD EPYC), summing to 8.0 min.", "r²SCAN+U search for the lowest filling of the orbitals, 3 runs (spin-polarised, light settings): from 46 s (36 atoms, 6 k-points) to 4.0 min (18 atoms, 12 k-points) on 4 vCPUs (AMD EPYC), summing to 8.5 min.", "r²SCAN+U relaxation, 7 runs (spin-polarised): from 35 s (18 atoms, 168 k-points, 2 steps) to 2.6 min (18 atoms, 196 k-points, 12 steps) on 16 vCPUs (AMD EPYC), summing to 10 min.", "r²SCAN+U single point with band energies, 3 runs (36 atoms, 96 k-points, spin-polarised): from 1.7 min (bands at 15 k-points) to 5.1 min (bands at 144 k-points) on 16 vCPUs (AMD EPYC), summing to 8.7 min.", "Together these used 8.1 vCPU-hours."]}}